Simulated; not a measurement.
{"formula": "MnRu5Ir6", "space_group": "Cmmm", "property": "altermagnetism and spin splitting", "method": {"name": "r²SCAN", "program": "dft", "known_error": "Its classing of a given order agreed with a second analysis for all 137 antiferromagnets in our tests, so it is as sure as the calculated order and structure."}, "notes": ["In the calculated order, spins are parallel out to 3.81 Å, and opposed in all of the Mn–Mn pairs at 6.04 Å and in half at 7.62 Å. The real crystal's pattern can be another.", "The values leave out spin–orbit coupling.", "The remaining notes are on the crystal's structure and ground state.", "A non-collinear magnetic order, of which none was calculated, may be lower.", "r²SCAN can give a metal moments that are too large, or that the real one lacks, and can choose the wrong order."], "structure": {"cell": {"a": 3.809, "b": 11.464, "c": 7.619}, "sites": [["Mn", "2a", 0, 0, 0], ["Ru", "2d", 0, 0, 0.5], ["Ru", "4i", 0, 0.3285, 0], ["Ru", "4j", 0, 0.3327, 0.5], ["Ir", "4l", 0, 0.5, 0.2532], ["Ir", "8n", 0, 0.1669, 0.2501]], "relaxed_in": "r²SCAN", "starting_structure": "a calculated one from the Alexandria database"}, "values": {"is_altermagnet": false, "largest_spin_moment_within_a_sphere_μB": 3.56}, "ground_state": {"method": "r²SCAN", "program": "dft", "energy_above_hull_meV_per_atom": 39, "magnetic_order": "antiferromagnetic"}, "notes_on_the_results": {"notes": ["It isn't an altermagnet, since a translation takes one spin's atoms to the other's, which makes the two spins' bands the same at every k-point. None of the orders that were searched is one."]}}